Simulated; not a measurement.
{"series": "A free film of a compound in the phase tetragonal (P4₂/nmc) with (110) faces, 4 layers of cations thick, at its crystal's own lattice, with 2 × (H2O taken up) on each face of the cell", "what_changes": "the compound", "about": "These values are gathered from the members' own records, and the series may have further members that aren't given here. A pair of members is compared in the methods that have both. The methods disagree on it if two put it in opposite orders, each by more than any stated margin, and it's otherwise too close to tell if one is within that margin. Signs are counted likewise. A percentage is null where the mean size is within the margin. Agreement between methods doesn't show that they're right.", "quantities": [{"quantity": "the mean surface energy of its two faces, against free H2O at 0 K, in J/m²", "methods_and_checks": ["Single points, in VASP unless another code is named, on r²SCAN+rVV10 structures that the learned potential PET-MAD searched, at 0 K with static nuclei. One-shot HSE06 is HSE06's energy and levels on r²SCAN+rVV10's orbitals, without self-consistency. r²SCAN+rVV10's adsorption energies of water, with no vibrations, against 10 heats measured on oxides' powders: 39% off on average (our mark is 25%), and 10 are too large in size; the changes between them are 59% off (mark 50%), and 26 of 33 go the right way. This missed our marks. r²SCAN+rVV10's adsorption energies of water and ammonia, with no vibrations, against 6 from thermal desorption off single faces of TiO2 and MgO: 24% off on average (our mark is 25%), and 5 are too large in size; the changes between them are 40% off (mark 50%), and 6 of 6 go the right way. This met our marks. r²SCAN+rVV10's surface energies with water, against 7 measured on powders: 62% off on average (our mark is 25%), and 0 are too large in size; the changes between them are 92% off (mark 50%), and 13 of 17 go the right way. This missed our marks. A search with twice the effort, from another seed, found a lower form, by over 0.02 J/m², in 3 of 34 films with an ending or moved ions that keep their phase. The largest gain was 0.09 J/m², or 8% of their mean surface energy. The records give the forms so found, but a film with no such start may have missed as much."], "members": [{"member": "HfO2", "r²SCAN+rVV10": -0.249, "r²SCAN": -0.284, "PBEsol": -0.328, "LDA": -0.675, "one-shot HSE06": -0.137, "HSE06": -0.14}, {"member": "ZrO2", "r²SCAN+rVV10": -0.228, "r²SCAN": -0.256, "PBEsol": -0.293, "LDA": -0.629, "one-shot HSE06": -0.113, "HSE06": -0.118}, {"member": "Hf0.5Zr0.5O2", "r²SCAN+rVV10": -0.237, "r²SCAN": -0.269, "PBEsol": -0.308, "LDA": -0.649, "one-shot HSE06": -0.123, "HSE06": -0.127}], "agreement": {"margin": 0.02, "all methods": {"on_each_member's_sign": {"agree": 3, "disagree": 0}, "on_each_pair's_order": {"agree": 1, "disagree": 0, "too_close_to_tell": 2}}, "r²SCAN against r²SCAN+rVV10": {"on_each_member's_sign": {"agree": 3, "disagree": 0}, "on_each_pair's_order": {"agree": 1, "disagree": 0, "too_close_to_tell": 2}, "mean_difference": -0.0317, "mean_absolute_difference_as_percent_of_the_mean_size": 13.3, "mean_absolute_difference_in_changes_between_members_as_percent_of_their_mean_size": null}, "PBEsol against r²SCAN+rVV10": {"on_each_member's_sign": {"agree": 3, "disagree": 0}, "on_each_pair's_order": {"agree": 1, "disagree": 0, "too_close_to_tell": 2}, "mean_difference": -0.0717, "mean_absolute_difference_as_percent_of_the_mean_size": 30.1, "mean_absolute_difference_in_changes_between_members_as_percent_of_their_mean_size": null}, "LDA against r²SCAN+rVV10": {"on_each_member's_sign": {"agree": 3, "disagree": 0}, "on_each_pair's_order": {"agree": 1, "disagree": 0, "too_close_to_tell": 2}, "mean_difference": -0.413, "mean_absolute_difference_as_percent_of_the_mean_size": 173.5, "mean_absolute_difference_in_changes_between_members_as_percent_of_their_mean_size": null}, "one-shot HSE06 against r²SCAN+rVV10": {"on_each_member's_sign": {"agree": 3, "disagree": 0}, "on_each_pair's_order": {"agree": 1, "disagree": 0, "too_close_to_tell": 2}, "mean_difference": 0.114, "mean_absolute_difference_as_percent_of_the_mean_size": 47.8, "mean_absolute_difference_in_changes_between_members_as_percent_of_their_mean_size": null}, "HSE06 against r²SCAN+rVV10": {"on_each_member's_sign": {"agree": 3, "disagree": 0}, "on_each_pair's_order": {"agree": 1, "disagree": 0, "too_close_to_tell": 2}, "mean_difference": 0.11, "mean_absolute_difference_as_percent_of_the_mean_size": 46.1, "mean_absolute_difference_in_changes_between_members_as_percent_of_their_mean_size": null}}}, {"quantity": "the film's energy over the compound's usual crystal, against free H2O at 0 K, in meV per cation", "methods_and_checks": ["Single points, in VASP unless another code is named, on r²SCAN+rVV10 structures that the learned potential PET-MAD searched, at 0 K with static nuclei. One-shot HSE06 is HSE06's energy and levels on r²SCAN+rVV10's orbitals, without self-consistency. r²SCAN+rVV10's adsorption energies of water, with no vibrations, against 10 heats measured on oxides' powders: 39% off on average (our mark is 25%), and 10 are too large in size; the changes between them are 59% off (mark 50%), and 26 of 33 go the right way. This missed our marks. r²SCAN+rVV10's adsorption energies of water and ammonia, with no vibrations, against 6 from thermal desorption off single faces of TiO2 and MgO: 24% off on average (our mark is 25%), and 5 are too large in size; the changes between them are 40% off (mark 50%), and 6 of 6 go the right way. This met our marks. r²SCAN+rVV10's surface energies with water, against 7 measured on powders: 62% off on average (our mark is 25%), and 0 are too large in size; the changes between them are 92% off (mark 50%), and 13 of 17 go the right way. This missed our marks. A search with twice the effort, from another seed, found a lower form, by over 0.02 J/m², in 3 of 34 films with an ending or moved ions that keep their phase. The largest gain was 0.09 J/m², or 8% of their mean surface energy. The records give the forms so found, but a film with no such start may have missed as much."], "members": [{"member": "HfO2", "r²SCAN+rVV10": 26.9, "r²SCAN": 32.4, "PBEsol": 1.6, "LDA": -159.2, "one-shot HSE06": 99.9, "HSE06": 97.7}, {"member": "ZrO2", "r²SCAN+rVV10": -33.2, "r²SCAN": -26.0, "PBEsol": -42.2, "LDA": -204.8, "one-shot HSE06": 50.0, "HSE06": 46.7}, {"member": "Hf0.5Zr0.5O2", "r²SCAN+rVV10": -2.2, "r²SCAN": 4.2, "PBEsol": -19.3, "LDA": -181.0, "one-shot HSE06": 75.7, "HSE06": 72.8}], "agreement": {"margin": 3.0, "all methods": {"on_each_member's_sign": {"agree": 0, "disagree": 3}, "on_each_pair's_order": {"agree": 3, "disagree": 0}}, "r²SCAN against r²SCAN+rVV10": {"on_each_member's_sign": {"agree": 2, "disagree": 0, "too_close_to_tell": 1}, "on_each_pair's_order": {"agree": 3, "disagree": 0}, "mean_difference": 6.37, "mean_absolute_difference_as_percent_of_the_mean_size": 30.7, "mean_absolute_difference_in_changes_between_members_as_percent_of_their_mean_size": 2.8}, "PBEsol against r²SCAN+rVV10": {"on_each_member's_sign": {"agree": 1, "disagree": 0, "too_close_to_tell": 2}, "on_each_pair's_order": {"agree": 3, "disagree": 0}, "mean_difference": -17.1, "mean_absolute_difference_as_percent_of_the_mean_size": 82.5, "mean_absolute_difference_in_changes_between_members_as_percent_of_their_mean_size": 27.1}, "LDA against r²SCAN+rVV10": {"on_each_member's_sign": {"agree": 1, "disagree": 1, "too_close_to_tell": 1}, "on_each_pair's_order": {"agree": 3, "disagree": 0}, "mean_difference": -179.0, "mean_absolute_difference_as_percent_of_the_mean_size": 861.2, "mean_absolute_difference_in_changes_between_members_as_percent_of_their_mean_size": 24.1}, "one-shot HSE06 against r²SCAN+rVV10": {"on_each_member's_sign": {"agree": 1, "disagree": 1, "too_close_to_tell": 1}, "on_each_pair's_order": {"agree": 3, "disagree": 0}, "mean_difference": 78.0, "mean_absolute_difference_as_percent_of_the_mean_size": 375.8, "mean_absolute_difference_in_changes_between_members_as_percent_of_their_mean_size": 17.0}, "HSE06 against r²SCAN+rVV10": {"on_each_member's_sign": {"agree": 1, "disagree": 1, "too_close_to_tell": 1}, "on_each_pair's_order": {"agree": 3, "disagree": 0}, "mean_difference": 75.2, "mean_absolute_difference_as_percent_of_the_mean_size": 362.3, "mean_absolute_difference_in_changes_between_members_as_percent_of_their_mean_size": 15.1}}}, {"quantity": "the film's gap, in eV", "methods_and_checks": ["Single points, in VASP unless another code is named, on r²SCAN+rVV10 structures that the learned potential PET-MAD searched, at 0 K with static nuclei. One-shot HSE06 is HSE06's energy and levels on r²SCAN+rVV10's orbitals, without self-consistency. The crystals' ionisation energies in HSE06, one-shot or self-consistent, against 9 from photoemission on oxides and GaN: 7% off on average (our mark is 10%), and 3 are too large in size; the changes between them are 71% off (mark 50%), and 24 of 27 go the right way. This missed our marks. A search with twice the effort, from another seed, found a lower form, by over 0.02 J/m², in 3 of 34 films with an ending or moved ions that keep their phase. The largest gain was 0.09 J/m², or 8% of their mean surface energy. The records give the forms so found, but a film with no such start may have missed as much. With hydrogen on the faces, the levels depend on which of several nearly tied arrangements is lowest. In 33 of our first 94 watered films with several forms, those within 0.1 eV of each other differed by over 0.5 eV in the vacuum's step, and by up to 1.9 eV, or 30% of an ionisation energy. One-shot gaps are wider than self-consistent ones by 10% in TiO2, 32% in CeO2, and within 5% of them in our other compounds that had both."], "members": [{"member": "HfO2", "r²SCAN+rVV10": 5.17, "one-shot HSE06": 6.0, "HSE06": 5.88}, {"member": "ZrO2", "r²SCAN+rVV10": 4.74, "one-shot HSE06": 5.98, "HSE06": 5.84}, {"member": "Hf0.5Zr0.5O2", "r²SCAN+rVV10": 4.89, "one-shot HSE06": 6.14, "HSE06": 5.89}], "agreement": {"margin": 0.05, "all methods": {"on_each_member's_sign": {"agree": 3, "disagree": 0}, "on_each_pair's_order": {"agree": 0, "disagree": 1, "too_close_to_tell": 2}}, "one-shot HSE06 against r²SCAN+rVV10": {"on_each_member's_sign": {"agree": 3, "disagree": 0}, "on_each_pair's_order": {"agree": 1, "disagree": 1, "too_close_to_tell": 1}, "mean_difference": 1.11, "mean_absolute_difference_as_percent_of_the_mean_size": 22.4, "mean_absolute_difference_in_changes_between_members_as_percent_of_their_mean_size": 97.7}, "HSE06 against r²SCAN+rVV10": {"on_each_member's_sign": {"agree": 3, "disagree": 0}, "on_each_pair's_order": {"agree": 0, "disagree": 0, "too_close_to_tell": 3}, "mean_difference": 0.937, "mean_absolute_difference_as_percent_of_the_mean_size": 19.0, "mean_absolute_difference_in_changes_between_members_as_percent_of_their_mean_size": 90.7}}}, {"quantity": "the crystal's ionisation energy through the film's faces, as their mean, in eV", "methods_and_checks": ["Single points, in VASP unless another code is named, on r²SCAN+rVV10 structures that the learned potential PET-MAD searched, at 0 K with static nuclei. One-shot HSE06 is HSE06's energy and levels on r²SCAN+rVV10's orbitals, without self-consistency. The crystals' ionisation energies in HSE06, one-shot or self-consistent, against 9 from photoemission on oxides and GaN: 7% off on average (our mark is 10%), and 3 are too large in size; the changes between them are 71% off (mark 50%), and 24 of 27 go the right way. This missed our marks. A search with twice the effort, from another seed, found a lower form, by over 0.02 J/m², in 3 of 34 films with an ending or moved ions that keep their phase. The largest gain was 0.09 J/m², or 8% of their mean surface energy. The records give the forms so found, but a film with no such start may have missed as much. With hydrogen on the faces, the levels depend on which of several nearly tied arrangements is lowest. In 33 of our first 94 watered films with several forms, those within 0.1 eV of each other differed by over 0.5 eV in the vacuum's step, and by up to 1.9 eV, or 30% of an ionisation energy. One-shot gaps are wider than self-consistent ones by 10% in TiO2, 32% in CeO2, and within 5% of them in our other compounds that had both."], "members": [{"member": "HfO2", "r²SCAN+rVV10": 5.83, "one-shot HSE06": 6.54, "HSE06": 6.53}, {"member": "ZrO2", "r²SCAN+rVV10": 5.97, "one-shot HSE06": 6.69, "HSE06": 6.69}, {"member": "Hf0.5Zr0.5O2", "r²SCAN+rVV10": 5.91, "one-shot HSE06": 6.62, "HSE06": 6.61}], "agreement": {"margin": 0.05, "all methods": {"on_each_member's_sign": {"agree": 3, "disagree": 0}, "on_each_pair's_order": {"agree": 3, "disagree": 0}}, "one-shot HSE06 against r²SCAN+rVV10": {"on_each_member's_sign": {"agree": 3, "disagree": 0}, "on_each_pair's_order": {"agree": 3, "disagree": 0}, "mean_difference": 0.713, "mean_absolute_difference_as_percent_of_the_mean_size": 12.1, "mean_absolute_difference_in_changes_between_members_as_percent_of_their_mean_size": 7.1}, "HSE06 against r²SCAN+rVV10": {"on_each_member's_sign": {"agree": 3, "disagree": 0}, "on_each_pair's_order": {"agree": 3, "disagree": 0}, "mean_difference": 0.707, "mean_absolute_difference_as_percent_of_the_mean_size": 12.0, "mean_absolute_difference_in_changes_between_members_as_percent_of_their_mean_size": 14.3}}}, {"quantity": "the energy of the change from the bare film, against free H2O at 0 K, in eV for each (H2O taken up)", "methods_and_checks": ["Single points, in VASP unless another code is named, on r²SCAN+rVV10 structures that the learned potential PET-MAD searched, at 0 K with static nuclei. One-shot HSE06 is HSE06's energy and levels on r²SCAN+rVV10's orbitals, without self-consistency. r²SCAN+rVV10's adsorption energies of water, with no vibrations, against 10 heats measured on oxides' powders: 39% off on average (our mark is 25%), and 10 are too large in size; the changes between them are 59% off (mark 50%), and 26 of 33 go the right way. This missed our marks. r²SCAN+rVV10's adsorption energies of water and ammonia, with no vibrations, against 6 from thermal desorption off single faces of TiO2 and MgO: 24% off on average (our mark is 25%), and 5 are too large in size; the changes between them are 40% off (mark 50%), and 6 of 6 go the right way. This met our marks. r²SCAN+rVV10's surface energies with water, against 7 measured on powders: 62% off on average (our mark is 25%), and 0 are too large in size; the changes between them are 92% off (mark 50%), and 13 of 17 go the right way. This missed our marks. A search with twice the effort, from another seed, found a lower form, by over 0.02 J/m², in 3 of 34 films with an ending or moved ions that keep their phase. The largest gain was 0.09 J/m², or 8% of their mean surface energy. The records give the forms so found, but a film with no such start may have missed as much."], "members": [{"member": "HfO2", "r²SCAN+rVV10": -2.246, "r²SCAN": -2.047, "PBEsol": -2.009, "LDA": -2.551, "one-shot HSE06": -1.816, "HSE06": -1.815}, {"member": "ZrO2", "r²SCAN+rVV10": -2.132, "r²SCAN": -1.944, "PBEsol": -1.918, "LDA": -2.458, "one-shot HSE06": -1.749, "HSE06": -1.753}, {"member": "Hf0.5Zr0.5O2", "r²SCAN+rVV10": -2.163, "r²SCAN": -1.968, "PBEsol": -1.943, "LDA": -2.487, "one-shot HSE06": -1.76, "HSE06": -1.761}], "agreement": {"margin": 0.03, "all methods": {"on_each_member's_sign": {"agree": 3, "disagree": 0}, "on_each_pair's_order": {"agree": 2, "disagree": 0, "too_close_to_tell": 1}}, "r²SCAN against r²SCAN+rVV10": {"on_each_member's_sign": {"agree": 3, "disagree": 0}, "on_each_pair's_order": {"agree": 2, "disagree": 0, "too_close_to_tell": 1}, "mean_difference": 0.194, "mean_absolute_difference_as_percent_of_the_mean_size": 8.9, "mean_absolute_difference_in_changes_between_members_as_percent_of_their_mean_size": 9.6}, "PBEsol against r²SCAN+rVV10": {"on_each_member's_sign": {"agree": 3, "disagree": 0}, "on_each_pair's_order": {"agree": 2, "disagree": 0, "too_close_to_tell": 1}, "mean_difference": 0.224, "mean_absolute_difference_as_percent_of_the_mean_size": 10.3, "mean_absolute_difference_in_changes_between_members_as_percent_of_their_mean_size": 20.2}, "LDA against r²SCAN+rVV10": {"on_each_member's_sign": {"agree": 3, "disagree": 0}, "on_each_pair's_order": {"agree": 2, "disagree": 0, "too_close_to_tell": 1}, "mean_difference": -0.318, "mean_absolute_difference_as_percent_of_the_mean_size": 14.6, "mean_absolute_difference_in_changes_between_members_as_percent_of_their_mean_size": 18.4}, "one-shot HSE06 against r²SCAN+rVV10": {"on_each_member's_sign": {"agree": 3, "disagree": 0}, "on_each_pair's_order": {"agree": 2, "disagree": 0, "too_close_to_tell": 1}, "mean_difference": 0.405, "mean_absolute_difference_as_percent_of_the_mean_size": 18.6, "mean_absolute_difference_in_changes_between_members_as_percent_of_their_mean_size": 41.2}, "HSE06 against r²SCAN+rVV10": {"on_each_member's_sign": {"agree": 3, "disagree": 0}, "on_each_pair's_order": {"agree": 2, "disagree": 0, "too_close_to_tell": 1}, "mean_difference": 0.404, "mean_absolute_difference_as_percent_of_the_mean_size": 18.5, "mean_absolute_difference_in_changes_between_members_as_percent_of_their_mean_size": 45.6}}}, {"quantity": "the mean surface stress, in N/m", "methods_and_checks": ["Single points, in VASP unless another code is named, on r²SCAN+rVV10 structures that the learned potential PET-MAD searched, at 0 K with static nuclei. One-shot HSE06 is HSE06's energy and levels on r²SCAN+rVV10's orbitals, without self-consistency. It hasn't been checked against measurements. A search with twice the effort, from another seed, found a lower form, by over 0.02 J/m², in 3 of 34 films with an ending or moved ions that keep their phase. The largest gain was 0.09 J/m², or 8% of their mean surface energy. The records give the forms so found, but a film with no such start may have missed as much."], "members": [{"member": "HfO2", "r²SCAN+rVV10": -0.43}, {"member": "ZrO2", "r²SCAN+rVV10": -0.3}, {"member": "Hf0.5Zr0.5O2", "r²SCAN+rVV10": -0.36}]}]}